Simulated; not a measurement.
{"formula": "Eu2HoTaO6", "space_group": "P2_1/c", "property": "pair of antisites", "of": {"defect": "Eu and Ho on each other's sites", "charge": 0}, "method": {"name": "r²SCAN supercell, relaxed in a fixed cell", "program": "our DFT code", "known_error": "It wasn't checked against measurement; in our tests larger cells changed it by up to 0.52 eV, and may change it by more where the two atoms aren't neighbours or leave their sites."}, "notes": ["Two nearby atoms of unlike elements, from among Eu, Ho and Ta, were exchanged in an antiferromagnetic supercell of 80 atoms that repeats every 11.5 Å, and all atoms were relaxed in the fixed cell.", "Only the neutral defect was calculated, though in a crystal with a gap a charged one may cost less.", "The remaining notes are on the crystal's structure and ground state.", "Ho is calculated as trivalent, with its 4f electrons held in the core, so their moment and levels are left out. Its PAW file is pslibrary's, regenerated with an added f projector that was set by agreement with VASP.", "r²SCAN can make the volume of a compound of divalent Eu 5% too small.", "r²SCAN puts europium's filled 4f states too high, so the real gap may be much wider than r²SCAN's.", "r²SCAN can choose the wrong magnetic order, or give one to a crystal that really has none."], "caution": "The crystal's structure or ground state is in some doubt; see the notes after the results.", "structure": {"cell": {"a": 5.75, "b": 5.871, "c": 9.983, "beta": 124.93}, "sites": [["Eu", "4e", 0.2621, 0.0456, 0.7497], ["Ho", "2a", 0, 0, 0], ["Ta", "2d", 0.5, 0, 0.5], ["O", "4e", 0.1738, 0.0275, 0.2649], ["O", "4e", 0.2694, 0.6962, 0.0464], ["O", "4e", 0.3582, 0.2233, 0.0509]], "relaxed_in": "r²SCAN", "starting_structure": "a calculated one from the Materials Project"}, "values": {"energy_to_exchange_two_nearby_atoms_eV": 1.42}, "ground_state": {"method": "r²SCAN", "program": "our DFT code", "energy_above_hull_meV_per_atom": 0, "magnetic_order_without_the_4f_moments_of_Ho": "antiferromagnetic"}, "notes_on_the_results": {"notes": ["The cheapest pair is Eu–Ho (3.59 Å), whose exchange takes 1.42 eV.", "The mean distance to the atoms that were nearest to each site goes from 2.58 to 2.35 Å with Ho on Eu's site (6 O, which end at 2.25 to 2.45 Å) and from 2.23 to 2.37 Å with Eu on Ho's site (6 O). The distances that shorten by 0.4 Å or more, to under 3.6 Å, are 2 O–O from 4.06 to 3.52 Å.", "The exchanged atoms' moments: Eu +6.5 μB, against −6.7 on its own site. Each is counted in a sphere whose size follows the atom's shortest bond, so part of a change can come from that. It has a net moment of 14.00 μB. The crystal's gap in r²SCAN is 0.58 eV, and the swap leaves 7.0 electrons in it, about 0.2 eV above the valence band.", "One Eu lies 6.6 Å away, about as far as the supercell reaches, yet its bond to one O, which is 4.2 Å from the defect, goes from 2.92 to 3.03 Å. So the distortion may be that of the defect and its copies together, and a lone one's may differ. A learned potential (PET-OMat) gave DFT its first guesses, and found no other low minimum by pushing the atoms around this pair, leaving aside any in which it goes back. Also relaxed: Eu–Ho (3.49 Å), 0.01 eV higher; Eu–Ho (3.80 Å), 0.05 eV higher; Eu–Ho (3.36 Å), 0.08 eV higher; Ho–Ta (4.11 Å), 0.09 eV higher; Ho–Ta (4.09 Å), 0.11 eV higher. Further pairs were relaxed only with that potential, which puts Eu–Ta (3.36 Å), Eu–Ta (3.60 Å), Eu–Ta (3.80 Å) and Eu–Ta (3.47 Å) higher, though it can misrank them.", "The remaining notes are on the crystal's structure and ground state.", "Learned potentials relaxed some other structures of this formula and put them higher, and DFT didn't calculate them, so one may still be lower.", "Going by its formulas, the lowest mixture of competing phases holds more trivalent Eu than the crystal does. r²SCAN binds that ion too weakly, and so puts the crystal too low against that mixture.", "A further run in VASP shows that spin–orbit coupling may open, close or invert a gap in the ground state."]}, "run_times": {"this_property": ["The learned potential PET-OMat, relaxations of a supercell with an antisite pair (80 atoms, 10 defect positions): 73 s on 16 vCPUs (AMD EPYC).", "Our DFT code, r²SCAN relaxation in a fixed cell, 11 runs (80 atoms, 2×2×2 k-mesh, spin-polarised): from 97 s (5 steps) to 2.8 min (4 steps) on 16 vCPUs, summing to 24 min.", "Our DFT code, r²SCAN single point, 16 runs (spin-polarised): from 45 s (20 atoms, 192 k-points) to 9.7 min (80 atoms, 48 k-points) on 16 vCPUs, summing to 61 min.", "Our DFT code, r²SCAN single point (20 atoms, 32 k-points, spin-polarised): 50 s on 4 vCPUs (Intel Xeon).", "Together these used 23 vCPU-hours.", "Its runs, timed or not, include those on the perfect crystal."]}}